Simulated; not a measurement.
{"formula": "C16H16N4O3", "space_group": "P-1", "property": "orbital make-up of the electronic states", "method": {"name": "r²SCAN+rVV10, with Löwdin's projections of the states", "program": "our DFT code", "known_error": "In our tests on 61 crystals, our DFT code and VASP agreed within 0.05 eV on a centre and 1 point on a share nine times in ten, but another choice of orbitals often changes a share by 10 to 60% of itself, and typically moves a centre by 0.1 eV, or by 0.3 for an early metal's d and 0.7 for a metal's p."}, "notes": ["Our DFT code projects the states on free atoms' orbitals, made orthogonal by Löwdin's method, and our own script averages over energy, so counts and shares are approximate.", "A shell's centre is the mean energy of the middle 80% of its filled states, over all its element's atoms, and its marks are the means around their 10% and 90% points. Its count includes its share of the bonds, so a formally empty shell has one too.", "What a shell has below the lowest energy that is counted, as in the 2s bands of N, O and F, is left out, so its count can be short.", "Energies are from the valence-band top, and states are counted down to −12 eV. A shell may have gaps between its marks, so its centre is a mean and needn't be a level. Weight in a distant band can pull a mark far out, and the centre too.", "The shares of the highest filled and the lowest empty state are means over any states that are degenerate with them. Those within 0.3 eV can differ, since a flatter band nearby can outweigh that state.", "The rest of the states lies in shells that aren't named, such as most elements' outer s, or in no orbital, as between the atoms.", "The remaining notes are on the crystal's structure and ground state.", "In a crystal of molecules, the gap in r²SCAN+rVV10 was typically 35 to 45% narrower than by G₀W₀ in our tests."], "values": {"filled_shells": {"C 2p": {"electrons_per_atom": 2.7, "centre_eV": -5.31, "lower_mark_eV": -9.6, "upper_mark_eV": -1.4}, "H 1s": {"electrons_per_atom": 0.6, "centre_eV": -6.06, "lower_mark_eV": -9.8, "upper_mark_eV": -3.3}, "O 2p": {"electrons_per_atom": 4.6, "centre_eV": -4.65, "lower_mark_eV": -9.0, "upper_mark_eV": -1.3}, "N 2p": {"electrons_per_atom": 3.2, "centre_eV": -4.27, "lower_mark_eV": -8.2, "upper_mark_eV": -0.7}}, "shares_within_0.3_eV_of_the_valence_band_top_percent": {"C 2p": 69, "N 2p": 15, "O 2p": 14, "the rest": 1}, "shares_within_0.3_eV_of_the_conduction_band_bottom_percent": {"C 2p": 46, "N 2p": 45, "O 2p": 7, "the rest": 2}, "shares_of_the_highest_filled_state_percent": {"C 2p": 69, "N 2p": 16, "O 2p": 14, "the rest": 1}, "shares_of_the_lowest_empty_state_percent": {"N 2p": 46, "C 2p": 45, "O 2p": 7, "the rest": 2}}, "structure": {"cell": {"a": 6.928, "b": 8.43, "c": 13.477, "alpha": 104.92, "beta": 96.45, "gamma": 102.82}, "sites": [["C", "2i", 0.011, 0.3372, 0.3409], ["C", "2i", 0.0074, 0.2133, 0.1588], ["C", "2i", 0.0614, 0.3562, 0.2482], ["C", "2i", 0.0916, 0.9462, 0.8354], ["C", "2i", 0.0913, 0.8221, 0.6508], ["C", "2i", 0.1404, 0.9667, 0.7417], ["C", "2i", 0.2199, 0.8382, 0.3616], ["C", "2i", 0.2467, 0.4922, 0.9634], ["C", "2i", 0.2597, 0.9795, 0.4496], ["C", "2i", 0.2718, 0.8581, 0.2685], ["C", "2i", 0.3518, 0.1413, 0.4412], ["C", "2i", 0.3626, 0.0189, 0.2609], ["C", "2i", 0.3913, 0.287, 0.529], ["C", "2i", 0.3866, 0.5691, 0.8202], ["C", "2i", 0.4031, 0.1607, 0.3468], ["C", "2i", 0.4583, 0.7758, 0.9972], ["H", "2i", 0.0504, 0.4444, 0.4111], ["H", "2i", 0.1225, 0.0547, 0.904], ["H", "2i", 0.1139, 0.3459, 0.0687], ["H", "2i", 0.1424, 0.4783, 0.2425], ["H", "2i", 0.1486, 0.7149, 0.3688], ["H", "2i", 0.1783, 0.3693, 0.904], ["H", "2i", 0.2512, 0.1058, 0.6628], ["H", "2i", 0.2422, 0.7481, 0.2005], ["H", "2i", 0.2965, 0.4418, 0.7769], ["H", "2i", 0.3402, 0.6599, 0.7843], ["H", "2i", 0.3623, 0.862, 0.994], ["H", "2i", 0.402, 0.0331, 0.1874], ["H", "2i", 0.4018, 0.1778, 0.0285], ["H", "2i", 0.4723, 0.2871, 0.3432], ["H", "2i", 0.4909, 0.7704, 0.0771], ["H", "2i", 0.4555, 0.4248, 0.1835], ["O", "2i", 0.0492, 0.2242, 0.0662], ["O", "2i", 0.2315, 0.1212, 0.7378], ["O", "2i", 0.221, 0.5175, 0.0557], ["N", "2i", 0.1311, 0.827, 0.5544], ["N", "2i", 0.2167, 0.9738, 0.5474], ["N", "2i", 0.3583, 0.6072, 0.9281], ["N", "2i", 0.425, 0.4084, 0.599]], "relaxed_in": "r²SCAN+rVV10", "starting_structure": "a measured one from the Crystallography Open Database"}, "ground_state": {"method": "r²SCAN+rVV10", "program": "our DFT code", "energy_above_hull_meV_per_atom": 246, "magnetic_order": "none"}, "run_times": {"this_property": ["Our DFT code, r²SCAN+rVV10 single point with density of states (78 atoms, 48 k-points, 315-point k-mesh for the density of states): 6.0 min on 16 vCPUs (Intel Xeon)."]}}